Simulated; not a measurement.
{"formula": "Mn15Si26", "space_group": "I-42d", "property": "relaxed structure and ground state", "method": {"name": "PBE+D3", "program": "dft", "in_general": "The crystal is relaxed with density functional theory in a plane-wave PAW code, using PBE+D3, with spin. That is PBE, a GGA functional, with the D3(BJ) correction for dispersion forces. DFT starts from a learned potential's guess (PET-MAD or PET-OMat) where that lies near the starting structure, and from the starting structure too where the guess goes far. A few collinear magnetic orders are tried wherever a moment survives, and the relaxation keeps the starting symmetry unless such an order lowers it. All this is at 0 K, for perfectly ordered crystals, without zero-point energy, spin–orbit coupling or a Hubbard U."}, "values": {"volume_Å3_per_atom": 11.57, "density_g_per_cm3": 5.44, "formation_energy_eV_per_atom": -0.563, "band_gap_eV": 0.0, "magnetic_order": "none"}, "structure": {"cell": {"a": 5.433, "c": 64.316}, "sites": [["Mn", "4a", 0, 0, 0], ["Mn", "8c", 0, 0, 0.0663], ["Mn", "8c", 0, 0, 0.1336], ["Mn", "8c", 0, 0, 0.1989], ["Mn", "8c", 0, 0, 0.2673], ["Mn", "8c", 0, 0, 0.3319], ["Mn", "8c", 0, 0, 0.4011], ["Mn", "8c", 0, 0, 0.4653], ["Si", "8d", 0.3479, 0.25, 0.125], ["Si", "16e", 0.1545, 0.6967, 0.2197], ["Si", "16e", 0.1527, 0.211, 0.8956], ["Si", "16e", 0.1522, 0.7291, 0.4896], ["Si", "16e", 0.1636, 0.1689, 0.433], ["Si", "16e", 0.1568, 0.185, 0.1647], ["Si", "16e", 0.1597, 0.676, 0.9511]], "relaxed_in": "PBE+D3", "starting_structure": "a measured one from the Crystallography Open Database", "before_relaxation": {"space_group": "I-42d", "cell": {"a": 5.531, "c": 65.311}, "sites": [["Mn", "4a", 0, 0, 0], ["Mn", "8c", 0, 0, 0.0653], ["Mn", "8c", 0, 0, 0.133], ["Mn", "8c", 0, 0, 0.1996], ["Mn", "8c", 0, 0, 0.2669], ["Mn", "8c", 0, 0, 0.3326], ["Mn", "8c", 0, 0, 0.4013], ["Mn", "8c", 0, 0, 0.4644], ["Si", "8d", 0.3479, 0.25, 0.125], ["Si", "16e", 0.1485, 0.6811, 0.2189], ["Si", "16e", 0.1523, 0.2256, 0.8937], ["Si", "16e", 0.1555, 0.7161, 0.4881], ["Si", "16e", 0.1566, 0.1657, 0.432], ["Si", "16e", 0.1591, 0.1878, 0.1652], ["Si", "16e", 0.1642, 0.6833, 0.952]]}}, "measured": ["The calculation began from the structure of COD 2310427 (Knott et al., Acta Crystallographica, 1967)."], "notes_on_the_results": {"notes": ["Relaxed Mn₁₅Si₂₆: space group I-42d, 82 atoms in the primitive cell, 11.57 Å³ per atom, 5.44 g/cm³", "Neighbours: Mn1, Mn3, Mn5, Mn7 and Mn8 have 8 Si at 2.27 to 2.51 Å and 4 Mn at 2.91 to 2.94 Å. Mn2 has 10 Si (4 at 2.26 to 2.27 and 6 at 2.56 to 2.83 Å) and 4 Mn (2 at 2.89 and 2 at 2.90 Å). Mn4 has 8 Si (4 at 2.25 to 2.28 and 4 at 2.56 to 2.57 Å) and 4 Mn (2 at 2.89 and 2 at 2.91 Å). Mn6 has 8 Si at 2.26 to 2.54 Å and 4 Mn (2 at 2.90 and 2 at 2.93 Å). Si1 has 4 Mn (2 at 2.31 and 2 at 2.39 Å) and 2 Si at 2.66 Å. Si2 and Si6 have 5 Mn at 2.27 to 2.68 Å and 4 Si at 2.42 to 2.72 Å. Si3 has 5 Mn (4 at 2.29 to 2.48 and 1 at 2.83 Å) and 7 Si at 2.51 to 2.85 Å. Si4 has 4 Mn at 2.30 to 2.44 Å and 6 Si at 2.58 to 2.83 Å. Si5 and Si7 have 5 Mn at 2.25 to 2.56 Å and 5 Si at 2.41 to 2.72 Å.", "Formation energy: −0.563 eV per atom, from antiferromagnetic γ-Mn (space group I4/mmm, not its usual form) and Si (space group Fd-3m).", "Magnetism: no moments. No lower state came from starting with parallel or opposed spins.", "Band gap (PBE+D3): none, so it is a metal. Its Fermi level lies less than 0.1 eV below a gap of about 0.8 eV, with 2 holes between them for every 82 atoms. The density of states at the Fermi level, averaged over about 0.1 eV, is 0.46 per eV per atom."]}, "run_times": {"this_calculation": ["The learned potential PET-OMat, first guess at the structure, which DFT may not use (82 atoms): 13 s on 4 vCPUs (AMD EPYC).", "PBE+D3 single point, 22 runs (82 atoms): from 30 s (49 k-points, light settings) to 4.9 min (49 k-points, spin-polarised, light settings) on 16 vCPUs, summing to 55 min.", "PBE+D3 relaxation (82 atoms, 49 k-points, 5 steps): 71 s on 16 vCPUs (Intel Xeon).", "PBE+D3 single point with band energies (82 atoms, 49 k-points, bands at 55 k-points): 2.8 min on 16 vCPUs (AMD EPYC).", "s-dftd3, D3 dispersion energies at several volumes (82 atoms): 1 s on 4 vCPUs (AMD EPYC).", "Together these used 16 vCPU-hours."]}}